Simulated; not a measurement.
{"formula": "Ca3Al2Si3O12", "space_group": "Ia-3d", "property": "relaxed structure and ground state", "method": {"name": "r²SCANh", "program": "dft", "in_general": "The crystal is relaxed with density functional theory in a plane-wave PAW code, using r²SCANh, a hybrid of r²SCAN with a tenth of exact exchange, with spin. DFT starts from a learned potential's guess (PET-MAD or PET-OMat) where that lies near the starting structure, and from the starting structure too where the guess goes far. A few collinear magnetic orders are tried wherever a moment survives, and the relaxation keeps the starting symmetry unless such an order lowers it. All this is at 0 K, for perfectly ordered crystals, without zero-point energy, spin–orbit coupling, a Hubbard U or long-range dispersion forces. Here r²SCAN relaxes each crystal first and searches its magnetic orders. r²SCANh then relaxes it again on a coarser k-mesh, and its energy is corrected to the usual mesh by the change that r²SCAN shows between the two. That leaves an error of about 2 meV per atom in an insulator, and up to 20 in a metal. Where both functionals give a crystal no moments and a gap of over 0.15 eV, and r²SCAN shows that the coarser mesh displaces its structure, that is corrected in the same way."}, "values": {"volume_Å3_per_atom": 10.32, "density_g_per_cm3": 3.62, "formation_energy_eV_per_atom": -3.337, "band_gap_eV": 6.85, "least_direct_gap_eV": 6.85, "magnetic_order": "none"}, "structure": {"cell": {"a": 11.821}, "sites": [["Ca", "24c", 0.125, 0, 0.25], ["Al", "16a", 0, 0, 0], ["Si", "24d", 0.375, 0, 0.25], ["O", "96h", 0.0383, 0.045, 0.6512]], "relaxed_in": "r²SCANh", "starting_structure": "a measured one from the Crystallography Open Database", "before_relaxation": {"space_group": "Ia-3d", "cell": {"a": 11.847}, "sites": [["Ca", "24c", 0.125, 0, 0.25], ["Al", "16a", 0, 0, 0], ["Si", "24d", 0.375, 0, 0.25], ["O", "96h", 0.0382, 0.0453, 0.6514]]}}, "measured": ["Measured at 293 K: a = 11.847 Å (Geiger and Armbruster, American Mineralogist 82, 740, 1997; COD 9001868). The relaxed volume is 0.7% smaller. In the measured cell, the relaxed fractional coordinates put every atom within 0.01 Å of its measured place."], "notes_on_the_results": {"notes": ["Relaxed Ca₃Al₂Si₃O₁₂: space group Ia-3d, 80 atoms in the primitive cell, 10.32 Å³ per atom, 3.62 g/cm³", "Neighbours: Ca has 8 O (4 at 2.32 and 4 at 2.48 Å). Al has 6 O at 1.92 Å [AlO₆ octahedron]. Si has 4 O at 1.64 Å [SiO₄ tetrahedron, angles 103 to 113°]. O has 1 Si at 1.64 Å, 1 Al at 1.92 Å (Si–O–Al 136°) and 2 Ca at 2.32 and 2.48 Å. The shortest Ca–Si distance is 2.96 Å, Ca–Al 3.30 Å, Al–Si 3.30 Å, Ca–Ca 3.62 Å and Si–Si 3.62 Å.", "Formation energy: −3.337 eV per atom, from fcc Ca (space group Fm-3m), fcc Al (space group Fm-3m), Si (space group Fd-3m) and O₂ molecules.", "Magnetism: no moments.", "r²SCAN had relaxed the crystal to 10.39 Å³ per atom.", "Band gap (r²SCANh): 6.85 eV, direct, at Γ. On this structure r²SCAN's gap is 5.91 eV, and direct."]}, "run_times": {"this_calculation": ["The learned potential PET-MAD, first guess at the structure, which DFT may not use (80 atoms): 11 s on 4 vCPUs (Intel Xeon).", "r²SCAN single point, 3 runs (80 atoms): from 15 s (2×2×2 k-mesh) to 98 s (3×3×3 k-mesh, spin-polarised) on 4 vCPUs (Intel Xeon), summing to 3.1 min.", "r²SCAN single point (80 atoms, 4×4×4 k-mesh): 19 s on 16 vCPUs (Intel Xeon).", "r²SCAN relaxation (80 atoms, 3×3×3 k-mesh, 4 steps): 10 s on 16 vCPUs (AMD EPYC).", "r²SCANh relaxation (80 atoms, 2×2×2 k-mesh, 5 steps): 65 s on 32 vCPUs (AMD EPYC).", "r²SCAN single point with band energies, 3 runs (80 atoms, 3×3×3 k-mesh): from 8 s (bands at 2 k-points) to 22 s (bands at 8 k-points) on 16 vCPUs, summing to 46 s.", "r²SCANh single point (80 atoms, 2×2×2 k-mesh): 31 s on 16 vCPUs (AMD EPYC).", "Together these used 76 vCPU-minutes."]}}